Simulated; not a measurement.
{"formula": "Sr3ScCrO6", "space_group": "R-3c", "property": "magnetic ordering temperature, exchange couplings and magnons", "method": {"name": "r²SCAN+U (U = 1 eV on Cr) fit to collinear orders' energies, with a classical Monte Carlo", "program": "The DFT code and UppASD 6.0.2", "known_error": "On oxides and fluorides with a U it was mostly too low, and came within a quarter of the measured ordering temperature for 7 of 9 in our first test but only 1 of 11 in a second, where it gave 0.1 to 2 times the measured one, and it was far too high for a ferromagnetic iodide."}, "notes": ["The couplings are from the energies of collinear orders, with the relaxed crystal held. 11 runs were made, in cells of up to 44 atoms. The k-meshes have 18 to 54 points.", "The magnons are from linear spin-wave theory without anisotropy.", "The Curie–Weiss temperature is much rougher than an ordering temperature, and can have the wrong sign where couplings compete.", "A coupling's neighbours are the number of such pairs that an atom of its first site has, on average.", "With the same couplings, quantum spins S would have mean-field and Curie–Weiss temperatures (S + 1)/S times as large as these classical ones.", "With a U the couplings and magnons may still be too strong. Classical spins order too low, which can hide that in the temperature.", "The remaining notes are on the crystal's structure and ground state.", "In our tests on oxides, the gap in r²SCAN with a U missed measured ones by 0.5 eV on average, and was about as often too wide as too narrow.", "r²SCAN+U can choose the wrong magnetic order, or give one to a crystal that really has none."], "values": {"neel_temperature_K": 9.2, "mean_field_temperature_K": 25, "curie_weiss_temperature_K": -30, "model_keeps_the_order": true, "magnon_bandwidth_meV": 4.5, "fastest_magnon_speed_km_per_s": 3.6, "slowest_magnon_speed_km_per_s": 0.75, "mean_spins_with_what_they_induce_μB": {"Cr": 3.0}, "chief_couplings": [{"pair": "Cr–Cr", "distance_Å": 5.46, "neighbours": 2, "spins": "opposed", "J_meV": -3.03}, {"pair": "Cr–Cr", "distance_Å": 5.89, "neighbours": 6, "spins": "opposed", "J_meV": -0.18}, {"pair": "Cr–Cr", "distance_Å": 6.68, "neighbours": 6, "spins": "parallel", "J_meV": -0.1}]}, "structure": {"cell": {"a": 9.695, "c": 10.925}, "sites": [["Sr", "18e", 0.366, 0, 0.25], ["Sc", "6a", 0, 0, 0.25], ["Cr", "6b", 0, 0, 0], ["O", "36f", 0.0195, 0.1699, 0.3846]], "relaxed_in": "r²SCAN+U (U = 1 eV on Cr)", "starting_structure": "a calculated one from the Materials Cloud three-dimensional crystals database, as copied in the data set Massive Atomic Diversity"}, "ground_state": {"method": "r²SCAN+U", "program": "dft", "energy_above_hull_meV_per_atom": 0, "magnetic_order": "antiferromagnetic"}, "notes_on_the_results": {"notes": ["They are fitted to E = −Σ J e·e over pairs of unit vectors, so a positive J favours parallel spins. There are 4 couplings, out to 9.2 Å, which take in those of longer bonds. Of the couplings, 1 is too small to tell from none, and taken as none. The fit misses the energies by 0.01 meV per spin, where those energies span 7.2 meV per spin.", "All of one atom's couplings add up to: Cr +6.55 meV. In such a sum each counts as positive where it favours this order. In the model, parallel spins lie 7.2 meV per spin above this order, with the structure held.", "In the model this order is stable against every small turn, so no spiral, canting or other order lies lower."]}, "run_times": {"this_property": ["r²SCAN+U single point, 2 runs (22 atoms, 54 k-points, spin-polarised): 33 to 34 s each on 4 vCPUs (AMD EPYC).", "r²SCAN+U single point, 9 runs (44 atoms, spin-polarised): from 15 s (3×3×3 k-mesh) to 65 s (20 k-points) on 16 vCPUs, summing to 5.0 min.", "UppASD, classical Heisenberg Monte Carlo temperature scan with the model's ground state and spin waves (2 spins and 14 couplings per cell, supercells of some thousands of spins): 16 s on 16 vCPUs (Intel Xeon).", "Together these used 89 vCPU-minutes."]}}